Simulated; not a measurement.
{"property": "migration barrier of a dopant or an impurity", "host": "ZrSiO4", "host_structure": "zircon-type", "guest": "La", "defect": "interstitial La", "charge": 3, "unpaired_electrons": 0, "choice_of_charge": "Only this charge was tried. It needn't be the stable one at a given Fermi level.", "definition": "The highest point of the lowest path that was found on which the guest can travel without end in at least one direction, counted from the defect's lowest form (a form is a relaxed local minimum), at a fixed charge and spin. As for diffusion in equilibrium, the path needn't pass through that form, though a guest that starts there has to get out of it first. The guest may take a host atom's site while that atom stays beside it (within 3.3 Å for the lowest form, unless the path has a lower one, and about 4.7 Å on the way, or 0.3 Å more in the larger cell). It leaves out the energy to form the defect, and any trapping at others.", "method": "Plane-wave PAW DFT in our DFT code, on the host's r²SCAN lattice, with the supercell fixed and all atoms free. Forms were relaxed from many starts and joined by climbing-image elastic bands, in r²SCAN at 420 eV, in 96 sites with one mean-value k-point. The search then went on from its low forms and hops in 324 sites with the Γ point. In all it took 171 relaxations and 117 bands in r²SCAN. r²SCAN's barrier is from single points on the deciding structures, at 520 eV with one mean-value k-point. HSE06's adds to each of those the change from r²SCAN to HSE06 in the 96-site cell, where both relaxed the forms and the bands. HSE06 had no search of its own. The barrier has no spin polarisation. Single points at 420 eV, with the searches' k-points, then tested the lowest form and the highest saddle against r²SCAN's triplet and, if that lay under 2.5 eV above, against a start with opposite spins. Warnings about magnetism can come from those. A charged cell has a uniform background, and no correction, which would nearly cancel in a barrier. There is no zero-point, thermal, spin–orbit or added dispersion term.", "known_errors": "Against measured barriers of interstitials, r²SCAN missed 13 in covalent semiconductors, mostly silicon, by 0.11 eV on average (at worst 0.75 too low); 5 of H, Li and He in TiO₂, SnO₂ and In₂O₃ by 0.42 eV on average (at worst 1.15 too low); and 10 loosely measured ones, most in nitrides, by 0.43 eV on average (at worst 1.15 too low). HSE06 did about as well. None was of a halogen or in HfO₂, ZrO₂ or Al₂O₃, and a measured barrier can include trapping or be along a harder direction. The search can miss a lower form or path. A second one, with other random starts and twice the effort, moved 3 of 97 barriers by over 0.1 eV. VASP, on the same structures, came within 0.02 eV of 18 r²SCAN barriers of closed-shell defects in hosts with a gap, on average, and 0.11 at worst.", "doubts": ["Some of these results are doubtful; see the notes after them."], "migration_barrier_eV": {"r2SCAN": 1.76, "HSE06": 1.77}, "r2SCAN_barrier_is_for_travel": "along [0 0 1]", "directions": {"about": "These are r²SCAN's as relaxed, and those by extent count from form A. Directions and planes are in the conventional cell, and stand for their equivalents, which together may span more dimensions than one path does. All but the lowest had a lighter search, and so are upper bounds.", "r2SCAN_barriers_by_extent_of_travel_eV": {"along [0 0 1]": 1.76, "in all three dimensions": 2.32}}, "path": {"about": "Structures and energies here are r²SCAN's as relaxed, before the final single points, and energies count from form A. A letter stands for all of a form's copies by symmetry, and a hop may be taken either way. Up to five of the lowest forms are listed, with those on the path. Other atoms than those named may lie well off their sites.", "forms": {"A": {"r2SCAN_energy_eV": 0.0, "is": "La between the sites, with a displaced Si atom 3.2 Å from it. Nearest to the guest are 2 O at 2.12 Å and 2 O at 2.46 Å."}, "B": {"r2SCAN_energy_eV": 0.36, "is": "La on a site of Zr, with a displaced Zr atom 3.2 Å from it. Nearest to the guest are 8 O at 2.25 to 2.57 Å."}, "C": {"r2SCAN_energy_eV": 0.79, "is": "La 0.6 Å from a site of Zr, with a displaced Zr atom 3.0 Å from it. Nearest to the guest are 6 O at 2.16 to 2.66 Å."}, "D": {"r2SCAN_energy_eV": 0.8, "is": "La on a site of Zr, with a displaced Zr atom 3.2 Å from it. Nearest to the guest are 8 O at 2.22 to 2.58 Å."}, "E": {"r2SCAN_energy_eV": 0.81, "is": "La 0.3 Å from a site of Zr, with a displaced Zr atom 3.1 Å from it. Nearest to the guest are 8 O at 2.20 to 2.69 Å."}, "F": {"r2SCAN_energy_eV": 1.54, "is": "La between the sites. Nearest to the guest are 4 O at 2.23 to 2.24 Å, 2 O at 2.51 Å, 1 Si at 2.75 Å and 2 O at 2.78 Å."}}, "hops": [{"hop": 1, "between": ["F", "F"], "largest_moves": "La by 1.5 Å", "r2SCAN_energies_along_it_eV": [1.54, 1.65, 1.76, 1.65, 1.54], "is_the_highest": true}], "a_sequence_of_hops_that_repeats": [1], "at_the_highest_saddle": "Nearest to the guest are 6 O at 2.19 to 2.41 Å.", "r2SCAN_top_of_the_lowest_path_found_that_passes_through_A_as_relaxed_eV": 2.32}, "r2SCAN_as_relaxed_by_sites_in_the_supercell_eV": {"96": 1.81, "324": 1.76, "96, for the larger cell's form and saddle": 1.81}, "structures": {"about": "The cells are the host's r²SCAN ones. The atoms are those within 4.5 Å of the guest, in Å from it, as r²SCAN relaxed them. The saddle needn't lie beside the lowest form.", "space_group": "I4_1/amd (141)", "conventional_cell_ang": [[6.624, 0.0, 0.0], [0.0, 6.624, 0.0], [0.0, 0.0, 5.988]], "supercell_ang": [[-9.935, 9.935, 8.982], [9.935, -9.935, 8.982], [9.935, 9.935, -8.982]], "lowest_form": ["La 0.00 0.00 0.00", "O 0.48 1.42 1.50", "O -1.41 -0.48 -1.50", "O 0.28 -2.41 0.39", "O 2.41 -0.27 -0.39", "O -2.17 1.12 1.11", "O -1.12 2.17 -1.11", "O -0.88 -1.06 2.36", "O 1.06 0.88 -2.36", "Si -0.97 -2.44 1.47", "Si 2.44 0.97 -1.48", "Si -2.26 2.26 0.00", "Zr -1.04 -2.52 -1.71", "O 1.13 -2.33 -1.92", "Zr 2.53 1.04 1.71", "O 2.33 -1.13 1.92", "O -2.16 -2.42 0.39", "O 2.42 2.17 -0.39", "Zr -0.81 1.01 3.10", "Zr -1.00 0.82 -3.10", "Zr 2.45 -2.45 0.00", "O -0.86 -1.25 -3.62", "O 1.25 0.87 3.62", "O -3.09 0.95 -2.70", "O -0.94 3.09 2.70", "O -4.23 -0.28 -0.41", "O 0.28 4.23 0.41", "O -3.85 2.15 -0.51", "O -2.15 3.85 0.51", "O -3.09 -2.52 -1.98", "O 2.52 3.10 1.98", "Si 2.38 -2.36 2.99", "Si 2.36 -2.37 -2.99"], "highest_saddle": ["La 0.00 0.00 0.00", "O -2.09 -0.62 0.25", "O 2.09 -0.62 -0.25", "O -0.49 1.93 -1.16", "O 0.49 1.93 1.17", "O -0.51 -1.67 -1.66", "O 0.51 -1.67 1.66", "Si -1.91 -1.90 -0.79", "Si 1.91 -1.90 0.79", "Zr 1.93 2.04 -0.81", "Zr -1.93 2.04 0.81", "O 1.57 0.52 -2.50", "O -1.57 0.52 2.50", "Si -1.72 1.78 -2.25", "Si 1.72 1.78 2.25", "Zr 1.78 -1.73 -2.30", "Zr -1.78 -1.73 2.30", "O -1.75 -2.98 0.37", "O 1.75 -2.98 -0.37", "O -2.92 1.80 -1.14", "O 2.92 1.80 1.14", "O -1.68 0.47 -3.21", "O 1.68 0.47 3.21", "O -2.97 -1.84 -1.95", "O 2.97 -1.84 1.95", "O -1.69 3.94 0.35", "O 1.69 3.94 -0.35", "O 1.73 2.96 -2.69", "O -1.73 2.96 2.69", "Si 1.63 1.66 -3.70", "Si -1.63 1.66 3.70", "O 3.84 1.73 -1.20", "O -3.84 1.73 1.20", "O 0.45 -1.60 -4.10", "O -0.45 -1.60 4.10", "Zr -1.69 -1.63 -3.78", "Zr 1.69 -1.63 3.78"]}, "notes_on_the_results": {"doubts": ["In r²SCAN a form with the displaced host atom further from the guest, or the host further rearranged, lies up to 0.2 eV below the lowest compact form. It isn't the zero here, so the barrier may be too low by that much, or the defect may break up before it travels."]}, "warnings_in_any_run_including_those_set_aside": {"cutoff_below_recommended": "The cutoff of 420 eV is below the recommended 500 eV.", "changed_orbitals": "An atom's p, d or f electrons moved to other orbitals or atoms between two SCF runs.", "neb_end_point": "The first end point is at least 0.071 eV higher than another geometry on the same side of the energy maximum, so the barrier from this end point is underestimated."}, "run_times": ["a first look at one charge, with several r²SCAN relaxations side by side, in our DFT code (97 atoms): 184 s on 16 vCPUs (AMD EPYC).", "a stretch of the search, which is many r²SCAN relaxations and elastic bands, in our DFT code, 3 runs (97 to 325 atoms): 2,598 to 6,289 s each on 16 vCPUs (AMD EPYC).", "r²SCAN single point, in our DFT code, 2 runs (97 atoms): 18 to 20 s each on 16 vCPUs (AMD EPYC).", "r²SCAN single point, at the higher cutoff and on the finer mesh, in our DFT code, 2 runs (325 atoms): 91 to 111 s each on 16 vCPUs (AMD EPYC).", "relaxations in r²SCAN and then in HSE06, in our DFT code (97 atoms): 58 s on 16 vCPUs (AMD EPYC).", "elastic bands in r²SCAN and then in HSE06, with their ends' relaxations, in our DFT code (97 atoms): 338 s on 16 vCPUs (AMD EPYC).", "HSE06 single point, in our DFT code (97 atoms): 49 s on 16 vCPUs (AMD EPYC).", "r²SCAN single points that test a closed shell against spin-polarised states, in our DFT code, 3 runs (97 to 325 atoms): 54 to 240 s each on 16 vCPUs (AMD EPYC)."]}